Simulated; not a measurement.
{"material": "amorphous Ti₀.₉Ca₀.₁O₁.₉ on GaN", "family": "amorphous insulators on GaN and silicon carbide", "design": {"channel": "GaN", "host": "Ti", "guest": "Ca", "share": 0.1, "nitrogen": 0}, "what": "one cell of amorphous Ti₀.₉Ca₀.₁O₁.₉", "formula": "Ca4Ti33O70", "method": "Quenched from the melt with the learned potential PET-MAD, which also gave the vibrations, and relaxed with its cell in r²SCAN (our DFT code). The gap with vibrations is from one snapshot, so its difference from the gap at rest is noisy. A gap is at Γ. It passes over one filled level for every 20 anions, and up to as many empty ones that are spread over fewer than ten atoms. The number of empty levels that are passed over is 0 in r²SCAN, 0 in HSE06, and in dielectric-dependent PBE0 0 at rest and 1 in the snapshot. So those four gaps may not all end on the same level. With no empty level passed over in each, and the same filled ones, the gaps would be 3.60, 4.80, 5.50 and 5.01 eV. Our DFT code is version 0.2.0, and VASP is version 6.6.1, in our patched build r10. PET-MAD gives forces in two ways, as the gradient of its energy and by a quicker direct prediction, which needn't agree with it. This cell was quenched with the gradient, and the glasses in the method's own check against measurements with the direct forces. The optical permittivity is from r²SCAN in VASP.", "check_against_measurements": {"summary": "Barriers for holes were compared with 18 photoemission values from three groups, mostly of simple oxides on GaN. A change of insulator within one group's values was 0.63 eV off, against 1.03 eV for predicting no change, but among the metal oxides alone it was hardly better than predicting no change. Barriers for electrons failed the same check (1.6 eV off, no better than no change), and oxynitrides, the interface's own dipole and the other properties are unchecked.", "properties": {"barrier for holes": {"bar": "missed, with an error in a change of 0.63 eV, where 0.5 was allowed and predicting no change gives 1.03", "least_change_taken_as_resolved": "0.65 eV"}}, "failed": {"barrier for electrons": "an error in a change of 1.63 eV, against a bar of 0.50 and 1.60 for predicting no change"}}, "known_limit": "Against 12 measured cases on GaN and SiC, ten of this method's conduction edges were within about 0.8 eV, as often high as low. MgO's was about 3 eV too low, and that of an oxide of Al and Ti 1.5 eV too high. So a change in the barrier for electrons between insulators was no better than predicting none.", "caveats": ["By our own rule, a cell is partly crystallised if its cations' strongest Bragg peak is over half a perfect crystal's. Glassy ones have 0.15 to 0.4 of it, and some lie between.", "The hybrid's gaps of these glasses can miss those of real films by about 2 eV either way. Silica's is 9.9 eV against a measured 8.9 (Afanas'ev and Stesmans, 2000), and MgO's barriers on GaN are 2.3 eV for holes and 0.1 for electrons, against a measured 1.2 and 2.8 (Supardan and colleagues, 2019)."], "quench_ps": 13.8, "partly_crystallised": false, "density_g_cm3": 3.0, "optical_permittivity_zz": 4.118, "gap_ev": {"r2scan": 3.596, "hse06": 4.804, "dielectric_dependent_pbe0": 5.504, "dielectric_dependent_pbe0_with_vibrations": 5.188}, "cations": {"Ca": {"anions_around": 6.5, "median_bond_angstrom": 2.388}, "Ti": {"anions_around": 4.879, "median_bond_angstrom": 1.864}}, "largest_force_left_ev_angstrom": 0.06, "structure_from_learned_potential": {"lattice_angstrom": [[11.682, 0.0, 0.0], [0.0, 11.682, 0.0], [0.0, 0.0, 11.682]], "sites_fractional": [["O", 0.0987, 0.0033, 0.5512], ["O", 0.7442, 0.3604, 0.6828], ["O", 0.929, 0.2595, 0.799], ["O", 0.2207, 0.802, 0.1706], ["O", 0.913, 0.0989, 0.6611], ["O", 0.2906, 0.4517, 0.0804], ["Ti", 0.0436, 0.4819, 0.2392], ["Ti", 0.6081, 0.3511, 0.7458], ["Ti", 0.5123, 0.8595, 0.211], ["O", 0.5253, 0.2369, 0.679], ["Ti", 0.0399, 0.6394, 0.8639], ["O", 0.6747, 0.7758, 0.5124], ["O", 0.1592, 0.5875, 0.2501], ["Ti", 0.9585, 0.9621, 0.6148], ["Ti", 0.9803, 0.0956, 0.0699], ["O", 0.644, 0.3587, 0.4259], ["Ti", 0.825, 0.2847, 0.1696], ["O", 0.1797, 0.6085, 0.9239], ["O", 0.7181, 0.8587, 0.9362], ["O", 0.4455, 0.5962, 0.921], ["Ti", 0.7371, 0.0316, 0.2228], ["Ti", 0.1794, 0.9023, 0.0636], ["Ti", 0.7514, 0.8799, 0.4017], ["O", 0.3152, 0.43, 0.8124], ["O", 0.4185, 0.362, 0.489], ["O", 0.7245, 0.1976, 0.2718], ["Ti", 0.068, 0.4031, 0.4714], ["O", 0.2232, 0.0681, 0.3214], ["O", 0.955, 0.7584, 0.9206], ["O", 0.4892, 0.8167, 0.0613], ["Ca", 0.0499, 0.6663, 0.5227], ["O", 0.8943, 0.0271, 0.9122], ["O", 0.117, 0.2331, 0.4703], ["O", 0.0789, 0.1308, 0.953], ["Ti", 0.3403, 0.0866, 0.2068], ["O", 0.2797, 0.8721, 0.6749], ["Ti", 0.4261, 0.223, 0.5596], ["O", 0.5057, 0.8538, 0.8073], ["O", 0.6931, 0.0203, 0.391], ["Ca", 0.7979, 0.4846, 0.4517], ["O", 0.4285, 0.5847, 0.4576], ["O", 0.9573, 0.511, 0.8589], ["O", 0.2018, 0.8515, 0.9157], ["Ti", 0.3804, 0.3499, 0.1532], ["Ti", 0.1794, 0.142, 0.5867], ["Ti", 0.1431, 0.2031, 0.3053], ["Ca", 0.3001, 0.9269, 0.4504], ["O", 0.1952, 0.7619, 0.4145], ["O", 0.6285, 0.5797, 0.3984], ["O", 0.418, 0.7391, 0.2959], ["Ti", 0.8602, 0.2624, 0.645], ["O", 0.4078, 0.6589, 0.7054], ["Ti", 0.4241, 0.8084, 0.6805], ["Ti", 0.8594, 0.8774, 0.8778], ["O", 0.5242, 0.4713, 0.6873], ["O", 0.0321, 0.1657, 0.2089], ["O", 0.037, 0.9518, 0.0958], ["O", 0.6558, 0.6788, 0.7311], ["O", 0.8272, 0.1045, 0.1168], ["O", 0.1227, 0.3712, 0.3141], ["O", 0.0247, 0.4717, 0.0832], ["O", 0.9192, 0.2758, 0.0363], ["Ti", 0.5309, 0.7073, 0.4227], ["Ti", 0.2539, 0.7053, 0.288], ["O", 0.2765, 0.2461, 0.2231], ["O", 0.1344, 0.3439, 0.899], ["O", 0.4482, 0.1841, 0.1225], ["O", 0.518, 0.1589, 0.4515], ["Ti", 0.1593, 0.8469, 0.7702], ["O", 0.7187, 0.3815, 0.1058], ["Ti", 0.2463, 0.2825, 0.8044], ["Ti", 0.7663, 0.738, 0.6329], ["O", 0.9394, 0.3607, 0.5562], ["O", 0.8586, 0.6323, 0.5807], ["O", 0.4581, 0.8174, 0.5287], ["O", 0.8213, 0.9049, 0.2656], ["O", 0.3507, 0.2007, 0.8848], ["O", 0.4609, 0.426, 0.2575], ["O", 0.9885, 0.5251, 0.3944], ["Ti", 0.6661, 0.1998, 0.4227], ["O", 0.04, 0.9461, 0.761], ["O", 0.769, 0.1932, 0.5351], ["Ti", 0.6235, 0.3925, 0.9884], ["O", 0.6415, 0.4825, 0.8652], ["Ti", 0.9975, 0.1198, 0.8212], ["O", 0.2776, 0.0218, 0.0852], ["O", 0.8823, 0.8762, 0.5046], ["O", 0.1505, 0.495, 0.5533], ["O", 0.4218, 0.9724, 0.2772], ["O", 0.6207, 0.8023, 0.312], ["Ti", 0.5651, 0.8933, 0.9476], ["Ti", 0.5383, 0.5938, 0.787], ["Ti", 0.3099, 0.522, 0.9395], ["Ti", 0.5167, 0.4582, 0.4005], ["O", 0.2797, 0.2818, 0.6461], ["Ca", 0.3357, 0.49, 0.6141], ["O", 0.8937, 0.3819, 0.2611], ["O", 0.4762, 0.3643, 0.0195], ["O", 0.6176, 0.9704, 0.1507], ["O", 0.8405, 0.8579, 0.7209], ["O", 0.6168, 0.2636, 0.8951], ["O", 0.0893, 0.7112, 0.7249], ["Ti", 0.9982, 0.3864, 0.9529], ["O", 0.139, 0.1582, 0.7397], ["Ti", 0.4813, 0.1862, 0.9647], ["O", 0.3212, 0.0934, 0.551], ["O", 0.5307, 0.0456, 0.9409]]}, "structure_after_r2scan": {"lattice_angstrom": [[11.686, -0.239, -0.105], [-0.239, 11.752, -0.082], [-0.105, -0.082, 11.532]], "sites_fractional": [["O", 0.0947, 0.004, 0.5482], ["O", 0.7502, 0.3678, 0.6804], ["O", 0.9278, 0.2585, 0.8032], ["O", 0.2138, 0.811, 0.1785], ["O", 0.9116, 0.0984, 0.6589], ["O", 0.2965, 0.4562, 0.0801], ["Ti", 0.04, 0.4753, 0.2372], ["Ti", 0.6136, 0.3589, 0.7426], ["Ti", 0.5014, 0.8533, 0.2087], ["O", 0.5293, 0.2408, 0.6749], ["Ti", 0.0412, 0.6398, 0.8683], ["O", 0.6697, 0.7758, 0.5132], ["O", 0.1536, 0.5881, 0.2484], ["Ti", 0.9566, 0.9623, 0.6155], ["Ti", 0.9807, 0.0949, 0.0709], ["O", 0.6423, 0.356, 0.4267], ["Ti", 0.8217, 0.2772, 0.1643], ["O", 0.1838, 0.613, 0.9254], ["O", 0.7164, 0.8557, 0.9425], ["O", 0.453, 0.5991, 0.9233], ["Ti", 0.7309, 0.0288, 0.2215], ["Ti", 0.1738, 0.9068, 0.0679], ["Ti", 0.7436, 0.8797, 0.4], ["O", 0.3158, 0.4351, 0.8124], ["O", 0.4158, 0.3596, 0.4846], ["O", 0.7143, 0.1934, 0.267], ["Ti", 0.0672, 0.3988, 0.4699], ["O", 0.2364, 0.0763, 0.3284], ["O", 0.9532, 0.7551, 0.9243], ["O", 0.4749, 0.8161, 0.0557], ["Ca", 0.055, 0.6607, 0.5264], ["O", 0.8947, 0.0247, 0.9114], ["O", 0.1214, 0.234, 0.4694], ["O", 0.0818, 0.131, 0.9551], ["Ti", 0.3475, 0.0914, 0.2093], ["O", 0.2821, 0.8694, 0.6772], ["Ti", 0.4246, 0.2238, 0.5583], ["O", 0.5101, 0.856, 0.8097], ["O", 0.6855, 0.0171, 0.389], ["Ca", 0.7974, 0.481, 0.4637], ["O", 0.4285, 0.5809, 0.4561], ["O", 0.9625, 0.5074, 0.8532], ["O", 0.1989, 0.8524, 0.9199], ["Ti", 0.3851, 0.3534, 0.1481], ["Ti", 0.1784, 0.1416, 0.586], ["Ti", 0.1529, 0.206, 0.3056], ["Ca", 0.306, 0.9295, 0.4505], ["O", 0.1958, 0.7605, 0.4208], ["O", 0.6301, 0.5791, 0.4053], ["O", 0.4112, 0.7352, 0.2947], ["Ti", 0.8564, 0.2587, 0.6462], ["O", 0.4111, 0.6577, 0.7048], ["Ti", 0.425, 0.8073, 0.682], ["Ti", 0.8578, 0.8719, 0.8853], ["O", 0.5289, 0.4746, 0.6837], ["O", 0.0404, 0.1576, 0.2118], ["O", 0.0312, 0.95, 0.0936], ["O", 0.6614, 0.6835, 0.7323], ["O", 0.828, 0.101, 0.1211], ["O", 0.1263, 0.372, 0.3124], ["O", 0.0192, 0.4674, 0.08], ["O", 0.9218, 0.2662, 0.0361], ["Ti", 0.5295, 0.7047, 0.4244], ["Ti", 0.2468, 0.7078, 0.2891], ["O", 0.282, 0.2494, 0.2189], ["O", 0.1347, 0.3446, 0.8998], ["O", 0.4538, 0.1885, 0.1212], ["O", 0.5078, 0.1576, 0.442], ["Ti", 0.1592, 0.8508, 0.7714], ["O", 0.7258, 0.3821, 0.103], ["Ti", 0.2478, 0.2859, 0.8043], ["Ti", 0.7693, 0.7412, 0.6303], ["O", 0.9389, 0.3501, 0.5536], ["O", 0.8597, 0.6368, 0.5794], ["O", 0.4579, 0.8164, 0.5281], ["O", 0.8146, 0.9057, 0.2645], ["O", 0.3511, 0.2028, 0.8817], ["O", 0.4724, 0.4296, 0.2522], ["O", 0.9874, 0.5178, 0.3959], ["Ti", 0.6573, 0.1984, 0.4196], ["O", 0.0455, 0.9519, 0.761], ["O", 0.7553, 0.1893, 0.5409], ["Ti", 0.626, 0.3996, 0.988], ["O", 0.647, 0.49, 0.8653], ["Ti", 0.9979, 0.1194, 0.8224], ["O", 0.2743, 0.0283, 0.0878], ["O", 0.873, 0.8754, 0.5066], ["O", 0.1501, 0.4927, 0.5565], ["O", 0.4226, 0.9705, 0.2734], ["O", 0.6142, 0.7981, 0.3087], ["Ti", 0.5657, 0.8985, 0.956], ["Ti", 0.5424, 0.5975, 0.7877], ["Ti", 0.3126, 0.529, 0.9401], ["Ti", 0.5191, 0.4576, 0.4018], ["O", 0.2838, 0.2833, 0.6463], ["Ca", 0.3373, 0.487, 0.612], ["O", 0.8992, 0.3662, 0.2615], ["O", 0.478, 0.3668, 0.014], ["O", 0.6141, 0.9617, 0.1402], ["O", 0.8437, 0.8591, 0.7254], ["O", 0.6195, 0.2708, 0.8926], ["O", 0.0863, 0.7133, 0.7278], ["Ti", 0.9965, 0.3796, 0.9447], ["O", 0.1358, 0.1647, 0.7383], ["Ti", 0.4837, 0.1887, 0.9611], ["O", 0.3201, 0.0918, 0.5607], ["O", 0.5315, 0.0495, 0.9395]]}, "run_times": ["r²SCAN and HSE06 on the channel's crystal in our DFT code (4 atoms): 11 s on 16 vCPUs (Intel Xeon).", "melt and quench of the insulator on the channel with PET-MAD, 10 runs (287 atoms): 1,204 to 1,695 s each on 16 vCPUs (AMD EPYC).", "r²SCAN relaxation of the stack in our DFT code, 10 runs (377 atoms): 394 to 1,107 s each on 16 vCPUs (Intel Xeon).", "melt, quench and vibrations of the glass with PET-MAD, on its energy's gradient, 6 runs (107 atoms): 3,838 to 4,929 s each on 4 vCPUs (AMD EPYC).", "r²SCAN relaxation of the glass in our DFT code, 6 runs (107 atoms): 153 to 677 s each on 16 vCPUs (AMD EPYC, Intel Xeon).", "levels of the glass in our DFT code, once with HSE06 and twice with dielectric-dependent PBE0, 6 runs (107 atoms): 368 to 1,135 s each on 16 vCPUs (AMD EPYC, Intel Xeon)."]}